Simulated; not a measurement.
{"formula": "Y2CoCu", "space_group": "P2_1/m", "property": "magnetocrystalline anisotropy and orbital moments", "method": {"name": "r²SCAN with spin–orbit coupling, in the projected form, by second variation, summed by tetrahedra", "program": "dft", "known_error": "On 20 ferromagnetic metals in our tests, given their measured structures and orders, it had the measured easy direction for 16 and the anisotropy constant within a factor of two for 10, but another order can reverse its sign. r²SCAN has no unique form for spins that can tilt. On 60 random magnets with small cells, in the DFT code but with smearing, older PAW data and coarser k-meshes, the spin–orbit part in its multicollinear form, which we trust less, differed from the projected form's by a median of 21%, and had the other sign for 6. In the projected form, second variation came within 10% of self-consistent runs for 56 of the 58 of those that had both."}, "notes": ["The anisotropy is for 0 K, and includes the dipolar energy. We haven't tested the orbital moments against measurements.", "An element's sites are numbered as they come in the structure.", "The remaining notes are on the crystal's structure and ground state.", "r²SCAN puts the magnetic metals Cr, Fe and Co too low in energy beside many of their compounds, so one that has been made can seem unstable, most of all where that element is among its competing phases.", "r²SCAN can give a metal moments that are too large, or that the real one lacks, and can choose the wrong order."], "caution": "The crystal's structure or ground state is in some doubt; see the notes after the results.", "values": {"anisotropy_constant_MJ_per_m3": 0.013, "anisotropy_energy_meV_per_magnetic_atom": 0.0071, "easy_axis": "b", "hard_axis": "[−0.22 0 1]", "direction_is_clear_of_the_k_point_error": false, "orbital_moments_μB": {"spins along b": {"Y1": 0.005, "Y2": 0.0, "Co": 0.067, "Cu": 0.002}, "spins along [1 0 0.35]": {"Y1": -0.007, "Y2": -0.009, "Co": 0.069, "Cu": 0.003}}}, "structure": {"cell": {"a": 5.779, "b": 3.957, "c": 7.934, "beta": 110.8}, "sites": [["Y", "2e", 0.2149, 0.25, 0.4353], ["Y", "2e", 0.2199, 0.25, 0.9239], ["Co", "2e", 0.6269, 0.25, 0.2808], ["Cu", "2e", 0.6387, 0.25, 0.7844]], "relaxed_in": "r²SCAN", "starting_structure": "a calculated one from the Alexandria database"}, "ground_state": {"method": "r²SCAN", "program": "dft", "energy_above_hull_meV_per_atom": 65, "magnetic_order": "antiferromagnetic"}, "notes_on_the_results": {"notes": ["In the calculated order, spins are parallel out to 3.96 Å, and opposed in all of the Co–Co pairs at 4.61 Å and in all at 4.67 Å. The real crystal's pattern can be another.", "Spin–orbit coupling is added to the collinear state by second variation. In r²SCAN the spin moments within atomic spheres are Y1 ±0.03, Y2 ±0.06, Co ±1.41 μB.", "The easiest direction comes out as b. Spins along [1 0 0.35] cost 0.0071 meV per magnetic atom more, and along [−0.22 0 1], the hardest, 0.0898. The barrier between the first two is K = 0.0135 MJ/m³, to within about 0.0192 from the k-points and how they are summed. K is too near its error, so which direction is easier isn't settled.", "In meV per magnetic atom, the energy along [1 0 0.35] less that along b is made of +0.0146 from spin–orbit coupling in second variation with smearing, −0.0091 from removing the smearing and +0.0016 from the dipolar fields between the atoms (without a sample's shape). Half the change in each element's spin–orbit energy is Y −0.0256, Co +0.0139, Cu +0.0252. That splits what two elements cause together equally between them, and would add up to the first part if second order were exact. The shares leave out what removing the smearing adds, so they are at best a rough guide to which element causes the anisotropy.", "Orbital moments are means over a site's atoms, projected on orthogonalised (Löwdin) atomic orbitals, in second variation, and positive where parallel to the atom's spin.", "The dipolar part is summed over the spin density of the run without spin–orbit coupling. It leaves out each atom's field on itself, taking an atom to be all the points that lie nearest to it. With touching spheres as the atoms, it would be +0.0040 meV per magnetic atom, in place of +0.0016.", "In its projected form, r²SCAN sees the spin density only along the direction that is being tested, so a tilt of the spins away from that direction has no exchange field.", "The finest k-mesh has 7,776 points. The directions' energies are summed on it by tetrahedra, which have no smearing but converge more slowly with the k-mesh. The density, the spin and orbital moments and the elements' shares have a Gaussian smearing of 0.1 eV. The PAW data and the cutoff, of 561 eV, are the defaults of the DFT code.", "The remaining notes are on the crystal's structure and ground state.", "Another structure of this formula, one built by analogy in space group Fm-3m, lies 11 meV per atom below the crystal."]}, "run_times": {"this_property": ["r²SCAN single point (8 atoms, 288 k-points, spin-polarised): 69 s on 8 vCPUs (Intel Xeon).", "NumPy and SciPy, dipolar sum over the spin density: 3 s on 8 vCPUs (Intel Xeon).", "r²SCAN single point with force-theorem magnetic anisotropy, continued from the converged state, 2 runs (8 atoms, 288 k-points, spin-polarised): 6.8 min (2,304-point k-mesh for the non-self-consistent bands) and 18 min (7,776-point k-mesh for the non-self-consistent bands) on 8 vCPUs (Intel Xeon).", "Together these used 3.5 vCPU-hours."]}}